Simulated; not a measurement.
{"formula": "Ba4InTaO8", "space_group": "Cmmm", "property": "Seebeck coefficient against doping and temperature", "of": {"carriers": "electrons"}, "method": {"name": "Boltzmann equation at a constant relaxation time, on HSE06's bands with spin–orbit coupling, as our own script fitted them to its levels and r²SCAN's", "program": "The DFT code and BoltzTraP2 26.3.1", "known_error": "In our only tests with gaps over 1 eV in r²SCAN, on three oxides and TiCoSb, whose gaps reach 2.2 eV, it fell short of all 14 measured coefficients, typically by a third."}, "notes": ["BoltzTraP2 interpolated the bands from 155 k-points that symmetry leaves distinct, and misses further points near the edges by about 1 meV.", "Each mass is that of one parabolic band with as many electrons and the same conductivity or Seebeck coefficient.", "The values without an axis are for grains of all orientations side by side.", "While one sign of carrier conducts, the coefficient depends on how the relaxation time changes with energy, and not on its length. The second set of values has scattering in proportion to the density of states, which in doped crystals missed measurements by more, nearly always falling short, and sometimes had the wrong sign.", "Doping only moves the Fermi level in the static crystal's bands, which is crude at 10²¹ per cm³. Phonon drag and polarons are left out, and whether the crystal can be so doped or so heated isn't calculated.", "The remaining notes are on the crystal's structure and ground state.", "In a wide-gap oxide of Ti, V, Nb, Ta, Mo or W, the gap in r²SCAN is typically 0 to 15% below the measured edge of absorption, by our tests."], "values": {"net_doping_per_cm3": [1e+18, 1e+19, 1e+20, 1e+21], "seebeck_coefficient_microvolt_per_K": {"300 K": [-434, -245, -117, -44], "600 K": [-572, -377, -204, -81], "900 K": [-650, -453, -265, -110]}, "seebeck_coefficient_with_scattering_by_density_of_states_microvolt_per_K": {"300 K": [-360, -170, -27, 14], "600 K": [-463, -267, -97, -9], "900 K": [-537, -340, -156, -33]}, "seebeck_coefficient_by_axis_microvolt_per_K": {"a": {"300 K": [-434, -245, -115, -46], "600 K": [-570, -375, -203, -84], "900 K": [-649, -452, -265, -111]}, "b": {"300 K": [-445, -258, -136, -45], "600 K": [-594, -399, -222, -82], "900 K": [-666, -468, -278, -111]}, "c": {"300 K": [-427, -237, -102, -39], "600 K": [-554, -359, -187, -75], "900 K": [-634, -437, -251, -106]}}, "conductivity_over_relaxation_time_1e18_per_ohm_m_s": {"300 K": [0.05, 0.49, 4.3, 29], "600 K": [0.041, 0.41, 3.8, 26], "900 K": [0.033, 0.33, 3.1, 23]}, "conductivity_over_relaxation_time_by_axis_1e18_per_ohm_m_s": {"a": {"300 K": [0.057, 0.56, 4.9, 32], "600 K": [0.047, 0.46, 4.2, 29], "900 K": [0.038, 0.37, 3.5, 26]}, "b": {"300 K": [0.038, 0.37, 3.7, 32], "600 K": [0.036, 0.36, 3.5, 28], "900 K": [0.032, 0.32, 3.1, 25]}, "c": {"300 K": [0.055, 0.54, 4.3, 23], "600 K": [0.041, 0.4, 3.5, 21], "900 K": [0.03, 0.3, 2.8, 19]}}, "fermi_level_above_the_conduction_band_bottom_eV": {"300 K": [-0.06, 0.0, 0.1, 0.3], "600 K": [-0.2, -0.07, 0.06, 0.28], "900 K": [-0.37, -0.19, 0.0, 0.25]}, "conductivity_mass_in_electron_masses": {"300 K": [0.57, 0.57, 0.65, 0.98], "600 K": [0.68, 0.69, 0.75, 1.1], "900 K": [0.85, 0.85, 0.9, 1.2]}, "seebeck_mass_in_electron_masses": {"300 K": [0.63, 0.65, 0.94, 1.5], "600 K": [0.92, 0.94, 1.1, 1.4], "900 K": [1.1, 1.1, 1.2, 1.3]}, "highest_power_factor_over_relaxation_time_1e10_W_per_m_K2_s": {"300 K": 6.6, "600 K": 20, "900 K": 31}, "doping_at_that_power_factor_per_cm3": {"300 K": 2e+20, "600 K": 4e+20, "900 K": 5e+20}, "seebeck_coefficient_at_that_power_factor_microvolt_per_K": {"300 K": -84, "600 K": -124, "900 K": -152}, "with_a_coefficient_of_at_least_100_microvolt_per_K": {"highest_power_factor_over_relaxation_time_1e10_W_per_m_K2_s": {"300 K": 6.4}, "doping_at_that_power_factor_per_cm3": {"300 K": 2e+20}, "seebeck_coefficient_at_that_power_factor_microvolt_per_K": {"300 K": -101}}, "gap_of_these_bands_eV": 4.86}, "structure": {"cell": {"a": 5.885, "b": 13.358, "c": 5.899}, "sites": [["Ba", "4i", 0, 0.3533, 0], ["Ba", "4j", 0, 0.1458, 0.5], ["In", "2a", 0, 0, 0], ["Ta", "2c", 0.5, 0, 0.5], ["O", "4i", 0, 0.1609, 0], ["O", "4j", 0, 0.3485, 0.5], ["O", "8o", 0.2612, 0, 0.2639]], "relaxed_in": "r²SCAN", "starting_structure": "a calculated one, made by putting other elements into a structure from the Materials Project or the Crystallography Open Database and relaxing it with the learned potential PET-OMat"}, "ground_state": {"method": "r²SCAN", "program": "dft", "energy_above_hull_meV_per_atom": 0, "magnetic_order": "none"}, "notes_on_the_results": {"notes": ["The bands are r²SCAN's, corrected by a fit to HSE06's own levels at 38 k-points. Near the edges the fit misses a point that is left out of it by about 4 meV, on average.", "The bands have a gap of 4.86 eV, against a gap of 3.90 eV in r²SCAN with spin–orbit coupling.", "Within 0.3 eV of their bottom, the conduction bands have minima at the zone-boundary point k = (0, 1, 0) (one valley) and at the zone-boundary point k = (0, 0, 0.5) (one valley, 0.10 eV higher). Here k is in the reciprocal axes of the conventional cell. Valleys with a barrier of under 15 meV between them count as one.", "The highest power factor is sought among the dopings of 10¹⁷ to 10²¹ per cm³ that give the coefficient the carriers' own sign, and leave the Fermi level within 0.5 eV of the gap. At 300 K its coefficient is under 100 μV/K in size, so the carriers' own conduction of heat would leave a poor thermoelectric."]}, "run_times": {"this_property": ["r²SCAN+SOC single point with band energies, 6 runs (14 atoms, 36 k-points): from 9 s (bands at 8 k-points) to 27 s (bands at 63 k-points) on 16 vCPUs (AMD EPYC), summing to 95 s.", "Gaussian-process model of a hybrid's correction to the bands, 3 runs: 2 s each on 4 vCPUs (AMD EPYC), summing to 6 s.", "HSE06+SOC single point with band energies, 2 runs (14 atoms, 3×3×3 k-mesh, light settings): 86 s (bands at 12 k-points) and 1.8 min (bands at 18 k-points) on 16 vCPUs (AMD EPYC).", "BoltzTraP2, band interpolation and Boltzmann transport (14 atoms, 17 bands, 155 irreducible k-points): 6 s on 4 vCPUs (AMD EPYC).", "BoltzTraP2, band interpolation and search for valleys (14 atoms, 17 bands, 155 irreducible k-points): 2 s on 4 vCPUs (AMD EPYC).", "Together these used 78 vCPU-minutes."]}}